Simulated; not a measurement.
{"formula": "Sr4Ta2O9", "space_group": "P6_3/m", "property": "lattice thermal conductivity", "of": {"temperature_K": 300}, "method": {"name": "harmonic phonons by finite displacements in r²SCAN", "program": "Our DFT code for the forces and phonopy 4.13 for the interpolation, with our own scripts for the force constants and sums", "known_error": "In our tests of r²SCAN, 11 of 136 crystals with a measured structure had an imaginary mode, and in 7 crystals whose lowest mode was at 20i to 73i cm⁻¹, VASP's lay within 9 cm⁻¹ of it."}, "notes": ["The values leave out spin–orbit coupling.", "The remaining notes are on the crystal's structure and ground state.", "In a wide-gap oxide of Ti, V, Nb, Ta, Mo or W, the gap in r²SCAN is typically 0 to 15% below the measured edge of absorption, by our tests."], "caution": "Some of these results are doubtful; see the notes after them.", "values": {"conductivity_W_per_m_K": null}, "structure": {"cell": {"a": 5.885, "c": 15.69}, "sites": [["Sr", "2a", 0, 0, 0.25], ["Sr", "2b", 0, 0, 0], ["Sr", "4f", "1/3", "2/3", 0.1375], ["Ta", "4f", "1/3", "2/3", 0.6548], ["O", "6h", 0.4495, 0.04, 0.25], ["O", "12i", 0.0823, 0.3506, 0.6029]], "relaxed_in": "r²SCAN", "starting_structure": "a calculated one from the Alexandria database"}, "ground_state": {"method": "r²SCAN", "program": "our DFT code", "energy_above_hull_meV_per_atom": 7, "magnetic_order": "none"}, "notes_on_the_results": {"notes": ["No conductivity was calculated, since the Boltzmann equation needs every phonon to be real.", "There are imaginary modes at 1 of the 5 wavevectors that were calculated. The lowest calculated mode is 33i cm⁻¹ at K. It has 73% of its kinetic energy on Sr and 18% on O. Sr moves furthest. So the crystal would distort at 0 K, unless zero-point motion prevents it. Heat can make such a structure stable, which harmonic phonons can't show.", "The remaining notes are on the crystal's structure and ground state.", "The crystal lies 7 meV per atom above another structure of this formula, one from Alexandria in space group P2_1/c."]}, "run_times": {"this_property": ["Our DFT code, r²SCAN single point, 2 runs (30 atoms): 17 s (32 k-points) and 26 s (54 k-points) on 4 vCPUs (AMD EPYC).", "Our DFT code, r²SCAN single point, 93 runs: from 12 s (30 atoms, 32 k-points) to 85 s (90 atoms, 18 k-points) on 16 vCPUs, summing to 57 min.", "Our DFT code, r²SCAN DFPT permittivity and Born charges with their ground state (30 atoms, 32 k-points, further k-points of its own for the field's response): 27 s on 16 vCPUs (AMD EPYC).", "phonopy, phonon spectrum and thermal properties from given force constants (30 atoms): 15 s on 4 vCPUs (Intel Xeon).", "phonopy, phonon density of states from given force constants (30 atoms): 3 s on 4 vCPUs (Intel Xeon).", "Together these used 16 vCPU-hours."]}}